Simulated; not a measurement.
{"formula": "Ca3YTi4O12", "space_group": "Pm", "property": "relaxed structure and formation energy", "method": {"name": "r²SCAN+U (U = 1.4 eV on Ti)", "program": "dft", "known_error": "On oxides and halides with a U in our tests, it missed measured formation enthalpies by 0.03 eV per atom and volumes by 1% on average. Its competing phases and elements may have used one too. Put on one zero, their energies agreed within 0.13 meV per atom in nine of ten, but about one magnetic run in fifty ended in another state."}, "notes": ["A learned potential took the relaxation's first steps, and DFT finished it. No distortion of lower symmetry was looked for, except any that an order of spins or orbitals brings, so the crystal may be unstable against one.", "The hull is built from a list of measured and predicted phases of these elements, in the same method. Most of those were relaxed by a learned potential and then loosely by DFT, which in a few left the potential's cell as it was.", "The energies of the metals with a U, and of O₂, F₂ and Cl₂, each have a shift that is fitted to measured formation enthalpies.", "The states at the Fermi level are averaged over about 0.1 eV.", "A label such as Ca1 counts that element's sites, in the structure's order.", "The formation energy is relative to fcc Ca, hcp Y (ferromagnetic in r²SCAN, unlike the real metal; the moments lower that metal by about 40 meV per Y atom), Ti's fitted energy and O₂'s fitted energy.", "Our list of phases has no other structure of this formula, so none was compared.", "The relaxed crystal is itself among the listed phases, one from the Materials Project.", "r²SCAN+U can choose the wrong magnetic order, or give one to a crystal that really has none."], "caution": "Some of these results are doubtful; see the notes after them.", "structure": {"cell": {"a": 5.355, "b": 7.646, "c": 5.491, "beta": 90.19}, "sites": [["Ca", "1a", 0, 0, 0], ["Ca", "1a", 0.4802, 0, 0.4961], ["Ca", "1b", 0.5026, 0.5, 0.594], ["Y", "1b", 0.9799, 0.5, 0.1052], ["Ti", "2c", 0.4889, 0.2482, 0.0439], ["Ti", "2c", 0.9935, 0.2482, 0.5486], ["O", "1a", 0.5705, 0, 0.0679], ["O", "1a", 0.9079, 0, 0.5687], ["O", "1b", 0.0754, 0.5, 0.5177], ["O", "1b", 0.395, 0.5, 0.021], ["O", "2c", 0.1936, 0.2122, 0.249], ["O", "2c", 0.2898, 0.207, 0.7494], ["O", "2c", 0.7024, 0.2994, 0.3321], ["O", "2c", 0.7929, 0.3001, 0.8442]], "relaxed_in": "r²SCAN+U (U = 1.4 eV on Ti)", "before_relaxation": {"source": "a calculated one from the Materials Project", "space_group": "Pm", "cell": {"a": 5.402, "b": 7.724, "c": 5.533, "beta": 90.2}, "sites": [["Ca", "1a", 0, 0, 0], ["Ca", "1a", 0.4826, 0, 0.5007], ["Ca", "1b", 0.5009, 0.5, 0.594], ["Y", "1b", 0.9839, 0.5, 0.102], ["Ti", "2c", 0.4901, 0.2477, 0.046], ["Ti", "2c", 0.9931, 0.248, 0.5479], ["O", "1a", 0.5691, 0, 0.0684], ["O", "1a", 0.9118, 0, 0.5686], ["O", "1b", 0.0704, 0.5, 0.5186], ["O", "1b", 0.4006, 0.5, 0.0257], ["O", "2c", 0.192, 0.2128, 0.2488], ["O", "2c", 0.2895, 0.2089, 0.7509], ["O", "2c", 0.6995, 0.2957, 0.3372], ["O", "2c", 0.7943, 0.2973, 0.848]]}}, "values": {"formation_energy_eV_per_atom": -3.492, "energy_above_hull_meV_per_atom": 0, "band_gap_eV": 0.0, "states_at_fermi_level_per_eV_per_atom": 0.16, "unenhanced_sommerfeld_coefficient_mJ_per_K2_per_mol_of_atoms": 0.37, "density_g_per_cm3": 4.38, "volume_Å3_per_atom": 11.24, "magnetic_order": "ferromagnetic", "kind_of_order_is_decided_in_this_method": true, "net_moment_μB_per_formula_unit": 1.0, "dimensions_of_bonding": 3, "is_polar": true, "nearest_neighbours_Å": {"Ti–O": 1.95, "Y–O": 2.27, "Ca–O": 2.32}, "neighbours": {"Ca1, Ca2 and Ca3": "8 O at 2.32 to 2.73 Å [more O from 3.08 Å]", "Y": "8 O at 2.27 to 2.60 Å [1 more O at 3.16 Å]", "Ti1 and Ti2": "6 O at 1.95 to 2.01 Å [TiO₆ octahedron, angles 86 to 93°]", "O1 and O2": "2 Ti at 1.95 to 1.96 Å (152 to 153° apart) and 2 Ca at 2.32 to 2.42 Å", "O3 and O4": "2 Ti at 1.98 to 1.99 Å (150 to 153° apart), 1 Y at 2.27 to 2.32 Å and 1 Ca at 2.32 to 2.42 Å", "O5": "2 Ti at 1.96 and 1.99 Å (153° apart), 2 Ca at 2.36 and 2.61 Å and 1 Y at 2.60 Å", "O6": "2 Ti at 1.96 Å (151° apart) and 3 Ca (1 at 2.34, 1 at 2.61 and 1 at 2.66 Å)", "O7": "2 Ti at 1.99 and 2.00 Å (152° apart), 2 Ca at 2.36 and 2.73 Å and 1 Y at 2.47 Å", "O8": "2 Ti at 1.99 and 2.01 Å (148° apart), 1 Y at 2.32 Å and 2 Ca at 2.57 and 2.69 Å"}, "shortest_distances_of_other_pairs_Å": {"Y–Ti": 3.1, "Ca–Ti": 3.12, "Ca–Y": 3.71, "Ca–Ca": 3.74, "Ti–Ti": 3.79}, "lowest_mixture_of_other_formulas": [{"formula": "CaTiO3", "space_group": "Pnma", "share_of_atoms": 0.5, "formation_energy_eV_per_atom": -3.455, "structure_is_from": "the Materials Project"}, {"formula": "CaYTi2O6", "space_group": "Pc", "share_of_atoms": 0.5, "formation_energy_eV_per_atom": -3.527, "structure_is_from": "the Materials Project"}], "energy_above_that_mixture_meV_per_atom": -2}, "notes_on_the_results": {"notes": ["Through its 8 O, Ca1 shares faces with 2 Ti, edges with 2 Ca, 2 Y and 4 Ti, and corners with 6 Ca and 2 Ti. Through its 8 O, Ca2 shares faces with 2 Ti, edges with 4 Ca and 4 Ti, and corners with 2 Ca, 4 Y and 2 Ti. Through its 8 O, Ca3 shares faces with 2 Ti, edges with 2 Ca, 2 Y and 4 Ti, and corners with 4 Ca, 2 Y and 2 Ti. Through its 8 O, Y shares faces with 2 Ti, edges with 4 Ca and 4 Ti, and corners with 6 Ca and 2 Ti. Through its 6 O, Ti1 shares faces with 2 Ca, edges with 2 Ca and 2 Y, and corners with 2 Ca and 6 Ti (Ti–O–Ti 148 to 153°). Through its 6 O, Ti2 shares faces with 1 Ca and 1 Y, edges with 4 Ca, and corners with 1 Ca, 1 Y and 6 Ti (Ti–O–Ti 148 to 153°).", "Occupations of the d shells' natural orbitals, out of 1 for each spin, with U = 1.4 eV on Ti: Ti1, majority 0.31, 0.28 × 2, 0.23, 0.19 and minority 0.27 × 2, 0.15 × 2, 0.14; Ti2, majority 0.31, 0.28 × 2, 0.23, 0.18 and minority 0.27 × 2, 0.15 × 2, 0.14.", "The electrons with a U may settle in several states, and this is the lowest that a search found in this cell.", "Its Fermi level lies about 0.6 eV above a gap of about 2.9 eV, with 1 electron between them for every 20 atoms.", "The crystal comes out as a metal with its U, which suits insulators: a U favours moments, and an order of charges or orbitals that would open a gap can be missed."]}, "run_times": {"relaxation_and_ground_state": ["The learned potential PET-MAD, first guess at the structure, which DFT may not use (20 atoms): 28 s on 4 vCPUs (AMD EPYC).", "r²SCAN+U single point, 5 runs (20 atoms): from 19 s (24 k-points, spin-polarised, light settings) to 54 s (36 k-points, spin-polarised) on 4 vCPUs (AMD EPYC), summing to 2.9 min.", "r²SCAN+U single point, 33 runs (spin-polarised): from 20 s (20 atoms, 108 k-points, light settings) to 5.0 min (40 atoms, 240 k-points) on 16 vCPUs (AMD EPYC), summing to 58 min.", "r²SCAN+U search for the lowest filling of the orbitals, 2 runs (20 atoms, 12 k-points, spin-polarised, light settings): 1.9 to 2.6 min each on 4 vCPUs (AMD EPYC).", "r²SCAN+U relaxation, 3 runs (spin-polarised): from 62 s (20 atoms, 180 k-points, 5 steps) to 6.7 min (40 atoms, 96 k-points, 10 steps) on 16 vCPUs (AMD EPYC), summing to 12 min.", "r²SCAN+U single point, 6 runs (spin-polarised, light settings): from 65 s (40 atoms, 54 k-points) to 3.2 min (20 atoms, 108 k-points) on 16 vCPUs (AMD EPYC), summing to 11 min.", "r²SCAN+U single point with band energies, 2 runs (20 atoms, 480 k-points, spin-polarised): 75 s (bands at 5 k-points) and 2.9 min (bands at 260 k-points) on 16 vCPUs (AMD EPYC).", "Together these used 23 vCPU-hours."]}}